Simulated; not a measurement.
{"series": "Mo on Ge in rutile GeO₂", "what_changes": "the dopant's concentration, and with it the shape of its ordered array", "about": "These values are gathered from the members' own records, and the series may have further members that aren't given here. A pair of members is compared in the methods that have both. The methods disagree on it if two put it in opposite orders, each by more than any stated margin, and it's otherwise too close to tell if one is within that margin. Signs are counted likewise. A percentage is null where the mean size is within the margin. Agreement between methods doesn't show that they're right.", "quantities": [{"quantity": "free electrons for each dopant, with holes negative", "methods_and_checks": ["Plane-wave PAW calculations in VASP 6.6.1 (our patched build) of ordered supercells with the undoped lattice, on r²SCAN's structures (with rVV10 in a layered host), with no spin–orbit coupling. Our own script unfolds their bands onto the host's."], "members": [{"member": "2.08% of the Ge sites (7.5×10²⁰ cm⁻³)", "note": "In r²SCAN, TASK and LAK it has a moment. In r²SCAN, TASK and LAK other states lie between the host's edges, so the cell's own gap is narrower.", "r²SCAN": 0.0, "TASK": 0.0, "LAK": 0.0}, {"member": "4.17% of the Ge sites (1.5×10²¹ cm⁻³)", "note": "In HSE06, r²SCAN, TASK and LAK it has a moment. In HSE06, r²SCAN, TASK and LAK other states lie between the host's edges, so the cell's own gap is narrower.", "HSE06": 0.0, "r²SCAN": 0.0, "TASK": 0.0, "LAK": 0.0}, {"member": "6.25% of the Ge sites (2.2×10²¹ cm⁻³)", "note": "In HSE06, r²SCAN, TASK and LAK it has a moment. In HSE06, r²SCAN, TASK and LAK other states lie between the host's edges, so the cell's own gap is narrower.", "HSE06": 0.0, "r²SCAN": 0.0, "TASK": 0.0, "LAK": 0.0}], "agreement": {"margin": 0.15, "all methods": {"on_each_member's_sign": {"agree": 0, "disagree": 0, "too_close_to_tell": 3}, "on_each_pair's_order": {"agree": 0, "disagree": 0, "too_close_to_tell": 3}}, "TASK against r²SCAN": {"on_each_member's_sign": {"agree": 0, "disagree": 0, "too_close_to_tell": 3}, "on_each_pair's_order": {"agree": 0, "disagree": 0, "too_close_to_tell": 3}, "mean_difference": 0.0, "mean_absolute_difference_as_percent_of_the_mean_size": null, "mean_absolute_difference_in_changes_between_members_as_percent_of_their_mean_size": null}, "LAK against r²SCAN": {"on_each_member's_sign": {"agree": 0, "disagree": 0, "too_close_to_tell": 3}, "on_each_pair's_order": {"agree": 0, "disagree": 0, "too_close_to_tell": 3}, "mean_difference": 0.0, "mean_absolute_difference_as_percent_of_the_mean_size": null, "mean_absolute_difference_in_changes_between_members_as_percent_of_their_mean_size": null}, "HSE06 against r²SCAN": {"on_each_member's_sign": {"agree": 0, "disagree": 0, "too_close_to_tell": 2}, "on_each_pair's_order": {"agree": 0, "disagree": 0, "too_close_to_tell": 1}, "mean_difference": 0.0, "mean_absolute_difference_as_percent_of_the_mean_size": null, "mean_absolute_difference_in_changes_between_members_as_percent_of_their_mean_size": null}}}, {"quantity": "the gap between the cell's own filled and empty bands, at the undoped lattice, in eV", "methods_and_checks": ["Plane-wave PAW calculations in VASP 6.6.1 (our patched build) of ordered supercells with the undoped lattice, on r²SCAN's structures (with rVV10 in a layered host), with no spin–orbit coupling. Our own script unfolds their bands onto the host's. It's over the k-points that were run, and counts the dopant's own bands. It's negative where they overlap, and isn't given where the carriers are clearly free or a band is partly filled."], "members": [{"member": "2.08% of the Ge sites (7.5×10²⁰ cm⁻³)", "note": "In r²SCAN, TASK and LAK it has a moment. In r²SCAN, TASK and LAK other states lie between the host's edges, so the cell's own gap is narrower.", "r²SCAN": 0.552, "TASK": 0.571, "LAK": 0.895}, {"member": "4.17% of the Ge sites (1.5×10²¹ cm⁻³)", "note": "In HSE06, r²SCAN, TASK and LAK it has a moment. In HSE06, r²SCAN, TASK and LAK other states lie between the host's edges, so the cell's own gap is narrower.", "HSE06": 1.939, "r²SCAN": 0.619, "TASK": 0.529, "LAK": 0.853}, {"member": "6.25% of the Ge sites (2.2×10²¹ cm⁻³)", "note": "In HSE06, r²SCAN, TASK and LAK it has a moment. In HSE06, r²SCAN, TASK and LAK other states lie between the host's edges, so the cell's own gap is narrower.", "HSE06": 1.94, "r²SCAN": 0.634, "TASK": 0.467, "LAK": 0.782}], "agreement": {"margin": 0.01, "all methods": {"on_each_member's_sign": {"agree": 3, "disagree": 0}, "on_each_pair's_order": {"agree": 0, "disagree": 3}}, "TASK against r²SCAN": {"on_each_member's_sign": {"agree": 3, "disagree": 0}, "on_each_pair's_order": {"agree": 0, "disagree": 3}, "mean_difference": -0.0793, "mean_absolute_difference_as_percent_of_the_mean_size": 15.3, "mean_absolute_difference_in_changes_between_members_as_percent_of_their_mean_size": 226.8}, "LAK against r²SCAN": {"on_each_member's_sign": {"agree": 3, "disagree": 0}, "on_each_pair's_order": {"agree": 0, "disagree": 3}, "mean_difference": 0.242, "mean_absolute_difference_as_percent_of_the_mean_size": 40.2, "mean_absolute_difference_in_changes_between_members_as_percent_of_their_mean_size": 237.8}, "HSE06 against r²SCAN": {"on_each_member's_sign": {"agree": 2, "disagree": 0}, "on_each_pair's_order": {"agree": 0, "disagree": 0, "too_close_to_tell": 1}, "mean_difference": 1.31, "mean_absolute_difference_as_percent_of_the_mean_size": 209.6, "mean_absolute_difference_in_changes_between_members_as_percent_of_their_mean_size": 93.3}}}, {"quantity": "the change in the gap between the host's band edges, at the undoped lattice, in eV", "methods_and_checks": ["Plane-wave PAW calculations in VASP 6.6.1 (our patched build) of ordered supercells with the undoped lattice, on r²SCAN's structures (with rVV10 in a layered host), with no spin–orbit coupling. Our own script unfolds their bands onto the host's. None of these functionals has the carriers' dynamical screening, which narrows a real doped crystal's gap, and only the hybrid has part of their exchange. The gap's narrowing by carriers missed our check: for Si in β-Ga₂O₃ and Zn in GaAs, HSE06 gave only about 12% of that inferred from measurements, and the meta-GGAs about 5%. For 11 isovalent dopants in tetrahedral hosts and In₂O₃, HSE06's change of gap, with the lattice free, always had the measured sign, and a median error of 0.02 eV, or 18% (15 to 34% in the meta-GGAs). It missed our check on the differences between one host's dopants. The array's shape matters. For 147 dopants in two shapes of cell, scaled to one concentration, r²SCAN's change of gap differed by a median of 0.012 eV (28% of it), and for one in ten by over 0.04 eV, or more than its own size. The edges are the host's own, at Γ and at Γ, and each is the mean of any states that the dopant splits, at one k-point of the cell. Its own states, a split-off one or another valley may lie further into the gap."], "members": [{"member": "2.08% of the Ge sites (7.5×10²⁰ cm⁻³)", "note": "In r²SCAN, TASK and LAK it has a moment. In r²SCAN, TASK and LAK other states lie between the host's edges, so the cell's own gap is narrower.", "r²SCAN": 0.106, "TASK": 0.106, "LAK": 0.107}, {"member": "4.17% of the Ge sites (1.5×10²¹ cm⁻³)", "note": "In HSE06, r²SCAN, TASK and LAK it has a moment. In HSE06, r²SCAN, TASK and LAK other states lie between the host's edges, so the cell's own gap is narrower.", "HSE06": 0.209, "r²SCAN": 0.215, "TASK": 0.209, "LAK": 0.216}, {"member": "6.25% of the Ge sites (2.2×10²¹ cm⁻³)", "note": "In HSE06, r²SCAN, TASK and LAK it has a moment. In HSE06, r²SCAN, TASK and LAK other states lie between the host's edges, so the cell's own gap is narrower.", "HSE06": 0.303, "r²SCAN": 0.312, "TASK": 0.309, "LAK": 0.315}], "agreement": {"margin": 0.01, "all methods": {"on_each_member's_sign": {"agree": 3, "disagree": 0}, "on_each_pair's_order": {"agree": 3, "disagree": 0}}, "TASK against r²SCAN": {"on_each_member's_sign": {"agree": 3, "disagree": 0}, "on_each_pair's_order": {"agree": 3, "disagree": 0}, "mean_difference": -0.003, "mean_absolute_difference_as_percent_of_the_mean_size": 1.4, "mean_absolute_difference_in_changes_between_members_as_percent_of_their_mean_size": 2.9}, "LAK against r²SCAN": {"on_each_member's_sign": {"agree": 3, "disagree": 0}, "on_each_pair's_order": {"agree": 3, "disagree": 0}, "mean_difference": 0.00167, "mean_absolute_difference_as_percent_of_the_mean_size": 0.8, "mean_absolute_difference_in_changes_between_members_as_percent_of_their_mean_size": 1.0}, "HSE06 against r²SCAN": {"on_each_member's_sign": {"agree": 2, "disagree": 0}, "on_each_pair's_order": {"agree": 1, "disagree": 0}, "mean_difference": -0.0075, "mean_absolute_difference_as_percent_of_the_mean_size": 2.8, "mean_absolute_difference_in_changes_between_members_as_percent_of_their_mean_size": 3.1}}}, {"quantity": "the change in the gap once the lattice is free, in eV", "methods_and_checks": ["Plane-wave PAW calculations in VASP 6.6.1 (our patched build) of ordered supercells with the undoped lattice, on r²SCAN's structures (with rVV10 in a layered host), with no spin–orbit coupling. Our own script unfolds their bands onto the host's. None of these functionals has the carriers' dynamical screening, which narrows a real doped crystal's gap, and only the hybrid has part of their exchange. The gap's narrowing by carriers missed our check: for Si in β-Ga₂O₃ and Zn in GaAs, HSE06 gave only about 12% of that inferred from measurements, and the meta-GGAs about 5%. For 11 isovalent dopants in tetrahedral hosts and In₂O₃, HSE06's change of gap, with the lattice free, always had the measured sign, and a median error of 0.02 eV, or 18% (15 to 34% in the meta-GGAs). It missed our check on the differences between one host's dopants. The array's shape matters. For 147 dopants in two shapes of cell, scaled to one concentration, r²SCAN's change of gap differed by a median of 0.012 eV (28% of it), and for one in ten by over 0.04 eV, or more than its own size. The edges are the host's own, at Γ and at Γ, and each is the mean of any states that the dopant splits, at one k-point of the cell. Its own states, a split-off one or another valley may lie further into the gap. To that is added the undoped host's change of gap, in r²SCAN, under the strain that would free the doped cell."], "members": [{"member": "2.08% of the Ge sites (7.5×10²⁰ cm⁻³)", "note": "In r²SCAN, TASK and LAK it has a moment. In r²SCAN, TASK and LAK other states lie between the host's edges, so the cell's own gap is narrower.", "r²SCAN": 0.03, "TASK": 0.029, "LAK": 0.031}, {"member": "4.17% of the Ge sites (1.5×10²¹ cm⁻³)", "note": "In HSE06, r²SCAN, TASK and LAK it has a moment. In HSE06, r²SCAN, TASK and LAK other states lie between the host's edges, so the cell's own gap is narrower.", "HSE06": 0.055, "r²SCAN": 0.06, "TASK": 0.054, "LAK": 0.062}, {"member": "6.25% of the Ge sites (2.2×10²¹ cm⁻³)", "note": "In HSE06, r²SCAN, TASK and LAK it has a moment. In HSE06, r²SCAN, TASK and LAK other states lie between the host's edges, so the cell's own gap is narrower.", "HSE06": 0.071, "r²SCAN": 0.079, "TASK": 0.077, "LAK": 0.082}], "agreement": {"margin": 0.01, "all methods": {"on_each_member's_sign": {"agree": 3, "disagree": 0}, "on_each_pair's_order": {"agree": 3, "disagree": 0}}, "TASK against r²SCAN": {"on_each_member's_sign": {"agree": 3, "disagree": 0}, "on_each_pair's_order": {"agree": 3, "disagree": 0}, "mean_difference": -0.003, "mean_absolute_difference_as_percent_of_the_mean_size": 5.3, "mean_absolute_difference_in_changes_between_members_as_percent_of_their_mean_size": 10.2}, "LAK against r²SCAN": {"on_each_member's_sign": {"agree": 3, "disagree": 0}, "on_each_pair's_order": {"agree": 3, "disagree": 0}, "mean_difference": 0.002, "mean_absolute_difference_as_percent_of_the_mean_size": 3.6, "mean_absolute_difference_in_changes_between_members_as_percent_of_their_mean_size": 4.1}, "HSE06 against r²SCAN": {"on_each_member's_sign": {"agree": 2, "disagree": 0}, "on_each_pair's_order": {"agree": 1, "disagree": 0}, "mean_difference": -0.0065, "mean_absolute_difference_as_percent_of_the_mean_size": 9.4, "mean_absolute_difference_in_changes_between_members_as_percent_of_their_mean_size": 15.8}}}, {"quantity": "the lattice's mean linear strain over the dopants' density, in Å³", "methods_and_checks": ["r²SCAN in VASP 6.6.1 (our patched build): the stress of an ordered supercell, relaxed at the undoped lattice, over the host's stiffness. Against measured lattices, for 17 dopants in Si, Ge, diamond, GaAs, GaSb and two oxides, the median error in the strain over the dopants' density was 0.25 Å³, or 9%, with every sign right, which passed our check. In those oxides, Nb's in SrTiO₃ was 1% too large, and Sn's in In₂O₃ 37% too small. It has no layered host."], "members": [{"member": "2.08% of the Ge sites (7.5×10²⁰ cm⁻³)", "note": "In r²SCAN, TASK and LAK it has a moment. In r²SCAN, TASK and LAK other states lie between the host's edges, so the cell's own gap is narrower.", "r²SCAN": 2.28}, {"member": "4.17% of the Ge sites (1.5×10²¹ cm⁻³)", "note": "In HSE06, r²SCAN, TASK and LAK it has a moment. In HSE06, r²SCAN, TASK and LAK other states lie between the host's edges, so the cell's own gap is narrower.", "r²SCAN": 2.3}, {"member": "6.25% of the Ge sites (2.2×10²¹ cm⁻³)", "note": "In HSE06, r²SCAN, TASK and LAK it has a moment. In HSE06, r²SCAN, TASK and LAK other states lie between the host's edges, so the cell's own gap is narrower.", "r²SCAN": 2.31}]}]}